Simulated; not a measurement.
{"formula": "NiPt4Cu4", "space_group": "I4/mmm", "property": "orbital make-up of the electronic states", "method": {"name": "r²SCAN, with Löwdin's projections of the states", "program": "our DFT code", "known_error": "In our tests on 61 crystals, our DFT code and VASP agreed within 0.05 eV on a centre and 1 point on a share nine times in ten, but another choice of orbitals often changes a share by 10 to 60% of itself, and typically moves a centre by 0.1 eV, or by 0.3 for an early metal's d and 0.7 for a metal's p."}, "notes": ["Our DFT code projects the states on free atoms' orbitals, made orthogonal by Löwdin's method, and our own script averages over energy, so counts and shares are approximate.", "A shell's centre is the mean energy of the middle 80% of its filled states, over all its element's atoms, and its marks are the means around their 10% and 90% points. Its count includes its share of the bonds, so a formally empty shell has one too.", "Energies are from the Fermi level, and states are counted down to −12 eV. A shell may have gaps between its marks, so its centre is a mean and needn't be a level. Weight in a distant band can pull a mark far out, and the centre too.", "Densities of states are of both spins, and are converged to about 5%, except beside narrow peaks and in dips. Those at the Fermi level are averaged over about 0.1 eV, so beside a steep edge they take in its tail.", "The rest of the states lies in shells that aren't named, such as most elements' outer s, or in no orbital, as between the atoms. Most metals' empty p shells aren't projected on, so their neighbours' counts and shares take in part of that weight.", "These states are calculated without spin–orbit coupling, which would split Pt 5d."], "caution": "The crystal's structure or ground state is in some doubt; see the notes after the results.", "structure": {"cell": {"a": 8.066, "c": 3.662}, "sites": [["Ni", "2a", 0, 0, 0], ["Pt", "8h", 0.3346, 0.3346, 0], ["Cu", "8i", 0.3394, 0, 0]], "relaxed_in": "r²SCAN", "starting_structure": "a calculated one from the Alexandria database"}, "values": {"filled_shells": {"Ni 3d": {"electrons_per_atom": 8.8, "centre_eV": -1.68, "lower_mark_eV": -4.0, "upper_mark_eV": -0.5}, "Pt 5d": {"electrons_per_atom": 9.1, "centre_eV": -3.35, "lower_mark_eV": -5.7, "upper_mark_eV": -0.6}, "Cu 3d": {"electrons_per_atom": 9.8, "centre_eV": -2.56, "lower_mark_eV": -4.3, "upper_mark_eV": -1.2}}, "states_at_the_fermi_level_per_eV_per_atom": 0.71, "mean_states_per_eV_per_atom_in_ranges_from_the_fermi_level": {"−1.5 to 0 eV": 1.47, "−0.3 to 0 eV": 1.0, "0 to 0.3 eV": 0.51, "0 to 1.5 eV": 0.37}, "shares_at_the_fermi_level_percent": {"Pt 5d": 52, "Ni 3d": 20, "Cu 3d": 13, "the rest": 15}, "states_at_the_fermi_level_per_eV_per_atom_of_its_element": {"Ni 3d": 1.29, "Pt 5d": 0.83, "Cu 3d": 0.2}}, "ground_state": {"method": "r²SCAN", "program": "our DFT code", "energy_above_hull_meV_per_atom": 73, "magnetic_order": "antiferromagnetic"}, "notes_on_the_results": {"notes": ["Within 1.5 eV of the Fermi level the density of states, per eV and atom and averaged over about 0.1 eV, is highest (2.05) at −1.05 eV. Within 1.5 eV of the Fermi level it is lowest (0.14) at the upper end of that range.", "The remaining notes are on the crystal's structure and ground state.", "Only some starts reach its moments, and DFT often gives such a metal moments that the real one lacks, so this one's may not be real."]}, "run_times": {"this_property": ["Our DFT code, r²SCAN single point with density of states (18 atoms, 250 k-points, 1,152-point k-mesh for the density of states, spin-polarised): 91 s on 16 vCPUs (AMD EPYC)."]}}